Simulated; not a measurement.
{"formula": "Tl2MnSnSe4", "space_group": "I-42m", "property": "Bader charges", "method": {"name": "r²SCAN+rVV10, with Bader's analysis of the density", "program": "our DFT code", "known_error": "In our tests on over 100 crystals, our DFT code's and VASP's mean charges of an element differed by 0.01 e in the median, and by about 0.3 e at most, in perchlorates, where our DFT code's match a calculation with all the electrons."}, "notes": ["A Bader charge is not an oxidation state: in a salt it's usually smaller, and in an alloy it also counts how the atoms share the space.", "Our own script averages the atoms' charges, and gives any maximum of the density on a bond between two like atoms of a non-metal or metalloid to those atoms.", "The values leave out spin–orbit coupling.", "The remaining notes are on the crystal's structure and ground state.", "Without a U, the gap in r²SCAN+rVV10 of a compound with moments on an open d shell can be several times too narrow.", "With spin–orbit coupling a gap in r²SCAN+rVV10 is usually too narrow, so it needn't be nearer the real one than the gap without.", "r²SCAN+rVV10 can choose the wrong magnetic order, or give one to a crystal that really has none."], "caution": "The crystal's structure or ground state is in some doubt; see the notes after the results.", "values": {"mean_charges_e": {"Tl": 0.57, "Mn": 1.11, "Sn": 1.25, "Se": -0.88}, "mean_basin_volumes_Å3": {"Tl": 27.5, "Mn": 14.9, "Sn": 19.8, "Se": 32.0}}, "structure": {"cell": {"a": 8.057, "c": 6.711}, "sites": [["Tl", "4c", 0, 0.5, 0], ["Mn", "2a", 0, 0, 0], ["Sn", "2b", 0, 0, 0.5], ["Se", "8i", 0.1702, 0.1702, 0.253]], "relaxed_in": "r²SCAN+rVV10", "starting_structure": "a calculated one, made by putting other elements into a structure from the Materials Project or the Crystallography Open Database and relaxing it with the learned potential PET-OMat"}, "ground_state": {"method": "r²SCAN+rVV10", "program": "our DFT code", "energy_above_hull_meV_per_atom": 0, "magnetic_order": "antiferromagnetic"}, "notes_on_the_results": {"notes": ["The remaining notes are on the crystal's structure and ground state.", "In its magnetic order, a distortion shifts atoms by up to 0.01 Å, which is averaged out in the structure that is given."]}, "run_times": {"this_property": ["Our DFT code, r²SCAN+rVV10 single point with Bader charges (16 atoms, 108 k-points, spin-polarised): 95 s on 16 vCPUs (Intel Xeon)."]}}